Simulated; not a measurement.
{"formula": "Dy2Cu(SO4)2(TeO3)2", "space_group": "P-1", "property": "electric field gradients and quadrupole couplings", "method": {"name": "r²SCAN+U (U = 3 eV on Cu)", "program": "our DFT code", "known_error": "In our tests on 74 crystals, none a known magnet or with a U, 83 quadrupole couplings lay typically 10% from the measured ones, but small ones can be far off, and in four salts with nearly degenerate d orbitals Fe's Mössbauer splittings were mostly 1.6 to 3 times too large."}, "notes": ["The gradients are for atoms at rest. Vzz is the tensor's principal value of largest size. A coupling is the size of eQVzz/h, for the isotope's tabulated quadrupole moment Q (Stone, IAEA, INDC(NDS)-0833, 2021). A site's number counts its element's sites in the structure's order.", "Spin–orbit coupling is left out, which can move the gradients at and beside Te. In our tests it moved some heavy elements' by next to nothing, and Bi's in Bi₂Se₃ by over half.", "The gradients are those of the magnetic state, whose order, uneven filling of the orbitals or slight distortion can give a site a gradient or an asymmetry that the structure's symmetry forbids. Where it makes a site's atoms differ, the largest is given. An NQR line leaves out the hyperfine field of that order, which would split it.", "Any hyperfine field from the 4f moments of Dy is left out.", "The remaining notes are on the crystal's structure and ground state.", "Dy is calculated as trivalent, with its 4f electrons held in the core, so their moment and levels are left out. Its PAW file is pslibrary's, regenerated with an added f projector that was set by agreement with VASP.", "VASP's runs for spin–orbit coupling didn't start from the ground state's filling of the orbitals, and with a U they may have ended in others.", "In our tests on ten oxides and oxychlorides of divalent Cu, the gap in r²SCAN with a U missed measured ones by 0.4 eV on average, and was from 1.0 too narrow to 0.4 too wide.", "The ground state's values with spin–orbit coupling are our DFT code's without it, plus the changes that VASP finds in r²SCAN+U, since our DFT code can't add it with our PAW files that hold 4f electrons in the core.", "r²SCAN+U can choose the wrong magnetic order, or give one to a crystal that really has none."], "caution": "Some of these results are doubtful; see the notes after them.", "values": {"sites": {"Dy": {"Vzz_1e21_V_per_m2": null}, "Cu": {"Vzz_1e21_V_per_m2": -18.5, "asymmetry": 0.42, "Vzz_axis": "at 88° to its shortest bond (to O)", "isotope": "63Cu", "quadrupole_coupling_size_MHz": 98.7, "highest_NQR_line_MHz": 50.7}, "Te": {"Vzz_1e21_V_per_m2": -49.4, "asymmetry": 0.19}, "S": {"Vzz_1e21_V_per_m2": -1.79, "asymmetry": 0.92, "isotope": "33S", "quadrupole_coupling_size_MHz": 3.0, "highest_NQR_line_MHz": 1.7}, "O1": {"Vzz_1e21_V_per_m2": 13.0, "asymmetry": 0.09, "isotope": "17O", "quadrupole_coupling_size_MHz": 8.04, "highest_NQR_line_MHz": 2.41}, "O2": {"Vzz_1e21_V_per_m2": 12.6, "asymmetry": 0.23, "isotope": "17O", "quadrupole_coupling_size_MHz": 7.82, "highest_NQR_line_MHz": 2.32}, "O3": {"Vzz_1e21_V_per_m2": 13.1, "asymmetry": 0.19, "isotope": "17O", "quadrupole_coupling_size_MHz": 8.09, "highest_NQR_line_MHz": 2.41}, "O4": {"Vzz_1e21_V_per_m2": 9.48, "asymmetry": 0.44, "isotope": "17O", "quadrupole_coupling_size_MHz": 5.87, "highest_NQR_line_MHz": 1.7}, "O5": {"Vzz_1e21_V_per_m2": 10.3, "asymmetry": 0.08, "isotope": "17O", "quadrupole_coupling_size_MHz": 6.35, "highest_NQR_line_MHz": 1.9}, "O6": {"Vzz_1e21_V_per_m2": 9.55, "asymmetry": 0.8, "isotope": "17O", "quadrupole_coupling_size_MHz": 5.91, "highest_NQR_line_MHz": 1.62}, "O7": {"Vzz_1e21_V_per_m2": 13.6, "asymmetry": 0.09, "isotope": "17O", "quadrupole_coupling_size_MHz": 8.39, "highest_NQR_line_MHz": 2.51}}}, "structure": {"cell": {"a": 5.166, "b": 7.83, "c": 8.11, "alpha": 62.54, "beta": 74.03, "gamma": 85.27}, "sites": [["Dy", "2i", 0.0673, 0.2503, 0.5204], ["Cu", "1a", 0, 0, 0], ["Te", "2i", 0.4915, 0.7274, 0.1539], ["S", "2i", 0.2556, 0.7468, 0.7504], ["O", "2i", 0.1403, 0.7459, 0.9366], ["O", "2i", 0.1452, 0.5843, 0.74], ["O", "2i", 0.1767, 0.9214, 0.5927], ["O", "2i", 0.2517, 0.9274, 0.1579], ["O", "2i", 0.2531, 0.5593, 0.3893], ["O", "2i", 0.2724, 0.1873, 0.7549], ["O", "2i", 0.4488, 0.2606, 0.2865]], "relaxed_in": "r²SCAN+U (U = 3 eV on Cu)", "starting_structure": "a measured one from the Crystallography Open Database"}, "ground_state": {"method": "r²SCAN+U", "program": "our DFT code", "energy_above_hull_meV_per_atom": 0, "magnetic_order_without_4f_moments": "antiferromagnetic"}, "notes_on_the_results": {"notes": ["In 10²¹ V/m², Vzz comes out as +6.43 (asymmetry 0.85) at Dy. That isn't given as a value, since the 4f electrons are frozen as a round shell, which leaves out their own gradient.", "By Löwdin's projections, Cu's d orbitals hold 9.26 electrons, and dxy + dx²−y² − (dxz + dyz)/2 − dz² is −0.66, with z along the axis of Vzz. These counts move charge from anions to cations, so they compare only between sites with like neighbours, and to about 0.03 electron. A positive imbalance makes Vzz more positive, but uneven p orbitals, which aren't counted, often outweigh it.", "Where the asymmetry is near 1, Vzz's sign and axis say little.", "The remaining notes are on the crystal's structure and ground state.", "The electrons with a U may settle in several states, and this is the lowest that a search found in this cell."]}, "run_times": {"this_property": ["Our DFT code, r²SCAN+U single point with electric field gradients (42 atoms, 80 k-points, spin-polarised): 84 s on 16 vCPUs (AMD EPYC).", "Our DFT code, r²SCAN+U single point (42 atoms, 80 k-points, spin-polarised): 88 s on 16 vCPUs (AMD EPYC).", "Together these used 46 vCPU-minutes."]}}